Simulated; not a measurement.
{"fragment": "Rh", "formula": "Rh", "covered_by": "O*, 12 in the cell, or 11.9 a nm²", "face": "Rh(111)", "about": "Part of a network of reactions for the thermal atomic layer deposition of Rh on itself. The slab was cut from the crystal at rev-vdW-DF2's lattice (a = 3.811 Å), and is 6.6 Å thick, with its lowest 50% of atoms held. In rev-vdW-DF2's tests of this slab with Cl, CO and an adatom, a finer k-mesh than the energies' moved an energy of adsorption by up to 0.01 eV (0.6%), a wider cell (where the site was the same) by 0.04 eV (2.1%), and more held layers by 0.06 eV (3.0%), where the percentages are of those energies' mean size. The clean slab has no moment in rev-vdW-DF2, but r²SCAN+rVV10 has a magnetic state that is 3 meV an atom lower, which isn't used.", "method": "Plane-wave PAW DFT in our DFT code. rev-vdW-DF2 made the structures and vibrations, from starts that learned potentials proposed, and r²SCAN+rVV10, optB88-vdW and RPBE are single points on those structures. optB88-vdW is close kin to rev-vdW-DF2, so their agreement shows little. RPBE has no dispersion, so it binds large fragments too weakly, to the slab and to each other. A star marks what is adsorbed. Energies are electronic, with no zero-point energy unless they say so. PET-MAD ran with D3 dispersion. The slab is Rh64, with its lowest 32 atoms held, in a cell of 1.01 nm² by 22.5 Å, with a dipole correction. Its k-mesh is 2×2 shifted for structures and 3×3 shifted for energies, which are extrapolated from a Gaussian smearing of 0.2 eV. Each energy had a search for lower electronic states. rev-vdW-DF2's also tested for a magnet, and the other methods have spin only where it found one. In a bond or a structure the slab's atoms are marked (s) and the layer's (l), and z is from the slab's highest atom under the layer alone. Atoms count as bonded within 1.22 times the sum of their covalent radii plus 0.1 Å, and hollows of different stacking aren't told apart. Wavenumbers are with the slab held still, so by the reduced mass the stretch of a bond to one of its atoms is too low, by up to about half where that atom is much the lighter. The layer is held still too, so the stretch of a heavy atom's bond to one of its light atoms can be several times too low. The layer's copies are spectators, and whatever the equation names is added to them. Every structure has that same count, which stay whole on the slab but are arranged anew, and its energy is taken against the layer alone, as its own search arranged it, which needn't be the lowest way. What is added can squeeze the spectators into the rest of a small cell, which can cost more than on a wide face at this coverage. Only a metal atom that is added, bare or in a complex, may bond to spectators, and not if one of its ligands is their like. Any other bond to one counts as another species, and so as another step. Whether such a layer would form, or last at a process's temperature, isn't tested here.", "the_layer_alone_in_rev-vdW-DF2": {"copies_by_their_bonds": {"O to 3 Rh": 12}}, "known_errors": ["Against 9 binding energies of H, O and small molecules on Ru, Rh and Ir, derived from measurements, the mean absolute error was 0.33 eV (29% of the mean size) in rev-vdW-DF2, 0.49 (43%) in r²SCAN+rVV10, 0.33 (29%) in optB88-vdW and 0.29 (25%) in RPBE. In rev-vdW-DF2, all of them were too strong. RPBE's error is mostly that of NH₃ and two alkanes, which it binds too weakly or not at all. In rev-vdW-DF2, 7 differences between them of over 0.2 eV (0.61 on average) were 25% off, and 100% had the right sign. So rev-vdW-DF2 missed our pass mark (0.2 eV and 25%, with differences under 50% off and 85% right in sign). Trends between faces are barely tested. No measured case had a halogen, a precursor or a large ligand, or was on Mo or a compound.", "That check is of clean faces. Among spectators only two values were checked, water's binding among O on Ru and CO's barrier to burning among O on Rh (with 0.44 of a layer, against the measured 0.5), and the mean absolute error was 0.18 eV (20% of the mean size) in rev-vdW-DF2, 0.33 (37%) in r²SCAN+rVV10, 0.18 (21%) in optB88-vdW and 0.27 (30%) in RPBE. These are too few for a pass.", "A lower arrangement may exist. A fragment that is no step's reactant has seldom had such a start.", "Of 161 random states and tops on covered faces, a search twice as long from another seed found one lower by over 0.1 eV for 29 (18%), by 1.12 eV at most, and only a higher one for 25. It found one for 1 of the 2 that had none.", "In 14 random cases with no spin in the narrower cells, VASP's r²SCAN+rVV10 gave the saddles' heights over their two ends within 0.008 eV of this program's on average (1.0% of their mean size), and 0.04 eV at worst."], "search": "The learned potential PET-MAD relaxed 72 starts, and then 32 changes to the lowest. Another learned potential relaxed the lowest again. DFT relaxed 5 of the proposed structures.", "reaction": "Rh(solid) → Rh*", "its_energy_eV": {"covered": {"rev-vdW-DF2": 1.3, "r²SCAN+rVV10": 1.39, "optB88-vdW": 1.16, "RPBE": 1.08, "range": "0.31 eV, 25% of their mean size (0.23 eV without RPBE)", "signs": "agree"}, "clean": {"rev-vdW-DF2": 1.55, "r²SCAN+rVV10": 1.62, "optB88-vdW": 1.47, "RPBE": 1.36}}, "rise_from_the_clean_face_eV": {"rev-vdW-DF2": -0.25, "r²SCAN+rVV10": -0.23, "optB88-vdW": -0.31, "RPBE": -0.28, "range": "0.08 eV, 30% of their mean size (0.08 eV without RPBE)", "signs": "agree"}, "in_rev-vdW-DF2": {"bonded": "Rh to 3 Rh; Rh to a spectator's O (×2)", "bonded_on_the_clean_face": "Rh to 3 Rh", "bonds_to_the_slab_Å": {"Rh1–Rh(s)": [2.42, 2.65, 2.69]}, "bader_charge_e": 0.68, "work_function_eV": {"the_layer_alone": 6.73, "with_it": 6.18}, "wavenumbers_cm-1": "131 204 254", "to_the_nearest_spectators_Å": ["Rh1–O(l) 1.92", "Rh1–O(l) 1.92", "Rh1–O(l) 3.10"], "structure_Å": "Rh1 0.00 0.00 1.83; Rh(s) 1.35 1.25 -0.13; Rh(s) -0.03 -1.12 -0.31; Rh(s) -1.38 1.21 -0.08; O(l) 1.89 0.24 1.55; O(l) -1.91 0.07 1.58; O(l) -1.28 2.74 1.15"}, "run_times": ["a search for a fragment's layers with the learned potential PET-MAD (84 atoms): 712 s on 16 vCPUs (AMD EPYC).", "anneals by molecular dynamics, and relaxations with a learned potential, and not DFT (76 atoms): 110 s on one shared H100.", "relaxations with a learned potential, and not DFT, 2 runs (76 to 77 atoms): 1 s each on one shared H100.", "rev-vdW-DF2 relaxation of a slab in our DFT code, 10 runs (76 to 77 atoms): 27 to 251 s each on 16 vCPUs (AMD EPYC, Intel Xeon).", "rev-vdW-DF2 single point on a slab in our DFT code, with a search for lower electronic states, 3 runs (76 to 77 atoms): 16 to 267 s each on 16 vCPUs (AMD EPYC).", "a search for a fragment's poses with the learned potential PET-MAD (65 atoms): 33 s on 16 vCPUs (AMD EPYC).", "a search for a fragment's poses among spectators with the learned potential PET-MAD (77 atoms): 226 s on 16 vCPUs (Intel Xeon).", "r²SCAN+rVV10 single point on a slab in our DFT code, with a search for lower electronic states, 2 runs (76 to 77 atoms): 114 to 302 s each on 16 vCPUs (AMD EPYC, Intel Xeon).", "optB88-vdW single point on a slab in our DFT code, with a search for lower electronic states, 2 runs (76 to 77 atoms): 37 to 52 s each on 16 vCPUs (AMD EPYC).", "RPBE single point on a slab in our DFT code, with a search for lower electronic states, 2 runs (76 to 77 atoms): 30 to 67 s each on 16 vCPUs (AMD EPYC, Intel Xeon).", "rev-vdW-DF2 force constants of an adsorbate by finite differences in our DFT code (77 atoms): 84 s on 16 vCPUs (AMD EPYC)."]}